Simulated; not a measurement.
{"formula": "Sr3Fe2MoO9", "space_group": "C2/m", "property": "band gap", "method": {"name": "HSE06, without phonons or spin–orbit coupling", "program": "dft", "known_error": "In our tests on 44 magnetic insulators of 3d metals, HSE06 missed the measured gap, mostly an edge of absorption, by 0.7 eV on average, and was usually too wide."}, "notes": ["Whether the gap is direct is judged in the zone of the magnetic cell, which is twice as large as the crystal's primitive cell and folds its bands.", "The remaining notes are on the crystal's structure and ground state.", "r²SCAN+U can choose the wrong magnetic order, or give one to a crystal that really has none."], "values": {"band_gap_eV": 2.32, "gap_type": "direct", "least_direct_gap_eV": 2.32, "sizes_of_the_largest_moments_within_atomic_spheres_μB": {"Fe": 3.96}}, "structure": {"cell": {"a": 17.563, "b": 7.934, "c": 5.549, "beta": 108.28}, "sites": [["Sr", "4g", 0, 0.2345, 0], ["Sr", "8j", 0.1598, 0.2417, 0.6571], ["Fe", "2c", 0, 0, 0.5], ["Fe", "2d", 0, 0.5, 0.5], ["Fe", "4i", 0.164, 0, 0.1633], ["Mo", "4i", 0.3325, 0, 0.8351], ["O", "4h", 0, 0.2555, 0.5], ["O", "4i", 0.0777, 0, 0.3046], ["O", "4i", 0.094, 0, 0.8226], ["O", "4i", 0.2424, 0, 0.5354], ["O", "4i", 0.2662, 0, 0.0486], ["O", "4i", 0.4017, 0, 0.6267], ["O", "4i", 0.4257, 0, 0.1281], ["O", "8j", 0.1699, 0.2583, 0.1692]], "relaxed_in": "r²SCAN+U (U = 2.5 eV on Fe and 2.7 eV on Mo)", "starting_structure": "a calculated one from the Materials Project"}, "ground_state": {"method": "r²SCAN+U", "program": "dft", "energy_above_hull_meV_per_atom": 1, "band_gap_eV": 1.53, "magnetic_order": "antiferromagnetic"}, "run_times": {"this_property": ["HSE06 single point with band energies (60 atoms, 8 k-points, bands at 4 k-points, spin-polarised): 94 s on 32 vCPUs (AMD EPYC)."]}}